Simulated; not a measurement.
{"formula": "Ga2BiAs", "space_group": "I-42d", "property": "band gap", "method": {"name": "HSE06, without phonons or spin–orbit coupling, but for the values that name the coupling", "program": "dft", "known_error": "In our tests HSE06 closed several narrow gaps, of up to 0.3 eV, and an optical one of 0.75 eV. A zero can also be false where the real crystal has a lower symmetry."}, "caution": "The crystal's structure or ground state is in some doubt; see the notes after the results.", "values": {"band_gap_eV": 0.0, "band_gap_with_spin_orbit_eV": 0.0}, "structure": {"cell": {"a": 5.99, "c": 11.867}, "sites": [["Ga", "8d", 0.2852, 0.25, 0.125], ["Bi", "4a", 0, 0, 0], ["As", "4b", 0, 0, 0.5]], "relaxed_in": "r²SCAN+rVV10", "starting_structure": "a calculated one from the Alexandria database"}, "ground_state": {"method": "r²SCAN+rVV10", "program": "dft", "energy_above_hull_meV_per_atom": 33, "band_gap_eV": 0.0, "band_gap_with_spin_orbit_eV": 0.0, "magnetic_order": "none"}, "notes_on_the_results": {"notes": ["The bands touch, cross or nearly do, so any gap is under 0.05 eV.", "The band edges aren't followed once the gap has closed, so how far the bands overlap or have crossed is unknown.", "When HSE06 is made self-consistent with spin–orbit coupling, any gap is still under 0.05 eV.", "The remaining notes are on the crystal's structure and ground state.", "The ground state's bands, in r²SCAN+rVV10, touch or overlap only slightly, and that functional can close a real gap."]}, "run_times": {"this_property": ["HSE06 single point with band energies (8 atoms, 75 k-points, bands at 3 k-points): 39 s on 16 vCPUs (AMD EPYC).", "HSE06+SOC single point with band energies (8 atoms, 75 k-points, bands at 2 k-points): 3.6 min on 32 vCPUs (AMD EPYC).", "Together these used 2.1 vCPU-hours."]}}